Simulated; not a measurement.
{"material": "Ni₂Ga₃ on AlGaN₂(0001)", "family": "contacts to nitride semiconductors", "design": {"semiconductor": "AlGaN2", "face": "(0001)", "contact": "Ni2Ga3"}, "name": "Ni₂Ga₃ on AlGaN₂(0001)", "semiconductor": "AlGaN2", "semiconductor_face": "(0001)", "contact": "Ni2Ga3", "contact_structure": "relaxed from COD 7221118", "contact_space_group": "P-3m1", "spin": "none, so any magnetic order is left out", "terminating_element": null, "segregated_element": null, "method": "Periodic cells of alternating semiconductor and contact, each with two interfaces and its own orientation of the contact, which takes the strain. The learned potential PET-MAD chose each cell's endings and arrangement. Our DFT code then relaxed all but the semiconductor's middle in r²SCAN (PAW, 480 eV). A barrier joins r²SCAN's Fermi level to the bulk's HSE06 band edges through the electrostatic potential in that middle, with spin–orbit coupling in the valence edge. It is the named face's, and the interface energy is the mean of that face's and the opposite one's. The interface energy is against the bulk semiconductor and the strained contact, whose strain energy is the learned potential's, at the chemical potentials given, which are in the middle of any range that is left free, and against the pure element for any added atoms. That with no reservoir has each cell at the potentials that favour it least, of those that the two crystals allow with the difference between the two mixed elements held as given. A relaxation has settled once its forces are under 0.12 eV/Å and the next step promises under 0.03 eV, or once they are under 0.35 eV/Å and two steps have gained under 0.03 eV.", "check_against_measurements": {"summary": "This method failed its comparison with measurements on such contacts. Against published electron barriers of 13 contacts on GaN and AlN, it was 1.16 eV off (root mean square), though studies of n-type and p-type layers differ by more than that among themselves. Within one study, the difference between two contacts was 1.00 eV off, which is worse than the 0.42 eV of predicting none. AlGaN₂, BN, most compounds and interface energies are unchecked. That comparison came before the search was made to favour stoichiometric faces, and a rerun of most of its cases was still worse than predicting none. The calculated gaps of GaN and AlN are 3.15 and 5.61 eV, against a measured 3.43 (Liu et al., MRS Proceedings) and 6.02 (Physical Review B 82, 075208, 2010). So these values are this method's, and aren't known to be a real contact's.", "properties": {}}, "notes": ["across this face the ordered alloy is a stack of pure planes, and each face is tried with only three of its four endings, so which parent compound's layer the contact meets, and a surplus of up to a plane, needn't be a preference", "on this polar face the barrier is rough, as the potential's slope in the semiconductor's middle is followed in a straight line to the face", "every interface is clean and at 0 K; the search lets the outer 3 to 4 Å of each crystal mix, which for a reactive metal can take up most or all of the contact, as that may be only 11 Å thick", "the search is short and can miss the lowest arrangement, and the barriers have no image lowering or band bending", "the k-mesh is shifted to leave out the zone's centre, so states at a band's very edge aren't sampled; a negative barrier means that the Fermi level lies in the band, and its size is rough", "VASP supplied the band edges' small steps from the k-mesh to the true extrema, and the spin–orbit shift", "the two mixed elements' chemical potentials differ as the energies of formation of AlN and GaN do, or as nearly as the contact allows", "in choosing the cells, any more or less N than a stoichiometric face has was priced at whichever end of the semiconductor's range of chemical potentials favours it least", "AlGaN₂ is an ordered crystal, which stands for the alloy with equal parts", "the search could add or remove outer atoms, so the element that meets the contact needn't be the one that usually ends this face"], "electron_barrier_eV": 1.76, "hole_barrier_eV": 2.42, "hse06_band_gap_eV": 4.18, "interface_energy_J_per_m2": 1.6, "interface_energy_with_no_reservoir_J_per_m2": 1.79, "values_are": "means over the cells", "cells_without_a_result": 0, "barrier_standard_error_eV": 0.14, "barrier_standard_error_is": "from the 0.27 eV by which such a contact's cells usually scatter", "chemical_potentials_against_the_elements_eV": {"Al": -2.31, "Ga": -0.35, "N": -0.94, "Ni": -0.53}, "cells": [{"contact_face": "(10-11)", "contact_strains_percent": [1.4, -6.2], "area_angstrom2": 68.5, "formula": "Al32Ga84N72Ni25", "electron_barrier_eV": 2.09, "hole_barrier_eV": 2.1, "interface_energy_J_per_m2": 1.39, "rough_electron_barrier_at_the_opposite_face_eV": 1.72, "k_mesh": [4, 4, 1], "largest_force_eV_per_angstrom": 0.106, "relaxation_settled": true, "thickest_mixed_layer_angstrom": 0.0, "contact_atoms": 69, "contact_atoms_over_3.6_angstrom_from_the_semiconductors": 51, "structure_from_the_learned_potential": {"lattice_angstrom": [[-6.291, 0.0, 0.0], [3.145, -10.896, 0.0], [3.169, -3.425, 37.311]], "species": ["Ga", "Ga", "Ga", "Ga", "Ga", "Ga", "Ga", "Ga", "Ga", "Ni", "Ni", "Ni", "Ni", "Ni", "Ni", "Ga", "Ga", "Ga", "Ga", "Ga", "Ga", "Ga", "Ga", "N", "N", "N", "N", "N", "N", "N", "N", "Ga", "Ga", "Ga", "Ga", "Ga", "Ga", "Ga", "Ga", "N", "N", "N", "N", "N", "N", "N", "N", "Al", "Al", "Al", "Al", "Al", "Al", "Al", "Al", "N", "N", "N", "N", "N", "N", "N", "N", "Ga", "Ga", "Ga", "Ga", "Ga", "Ga", "Ga", "Ga", "N", "N", "N", "N", "N", "N", "N", "N", "Al", "Al", "Al", "Al", "Al", "Al", "Al", "Al", "N", "N", "N", "N", "N", "N", "N", "N", "Ga", "Ga", "Ga", "Ga", "Ga", "Ga", "Ga", "Ga", "N", "N", "N", "N", "N", "N", "N", "N", "Al", "Al", "Al", "Al", "Al", "Al", "Al", "Al", "N", "N", "N", "N", "N", "N", "N", "N", "Ga", "Ga", "Ga", "Ga", "Ga", "Ga", "Ga", "Ga", "N", "N", "N", "N", "N", "N", "N", "N", "Al", "Al", "Al", "Al", "Al", "Al", "Al", "Al", "N", "N", "N", "N", "N", "N", "N", "N", "Ga", "Ga", "Ga", "Ga", "Ga", "Ga", "Ga", "Ga", "Ni", "Ga", "Ga", "Ga", "Ga", "Ga", "Ga", "Ga", "Ga", "Ga", "Ni", "Ni", "Ni", "Ni", "Ni", "Ni", "Ga", "Ga", "Ga", "Ga", "Ga", "Ga", "Ga", "Ga", "Ga", "Ni", "Ni", "Ni", "Ni", "Ni", "Ni", "Ga", "Ga", "Ga", "Ga", "Ga", "Ga", "Ga", "Ga", "Ga", "Ni", "Ni", "Ni", "Ni", "Ni", "Ni"], "cartesian_positions_angstrom": [[-3.092, -5.458, -15.563], [1.711, -7.891, -15.423], [-2.078, -9.065, -15.509], [-4.168, -1.799, -15.484], [-0.335, -0.587, -15.396], [0.675, -4.239, -15.322], [-1.845, -3.041, -15.298], [0.241, -10.323, -15.272], [-0.756, -6.696, -15.104], [1.386, -6.033, -13.968], [-3.687, -3.695, -13.966], [0.195, -2.356, -13.943], [-2.759, -7.3, -13.95], [2.323, -9.662, -13.925], [-4.75, 0.016, -13.827], [-0.229, -5.26, -12.51], [-1.68, -8.733, -12.514], [-1.702, -2.899, -12.523], [1.621, -7.938, -12.492], [0.316, -10.748, -12.484], [-3.03, -5.411, -12.465], [-0.24, -0.426, -12.373], [-4.413, -2.276, -12.345], [-1.586, -8.244, -10.58], [1.56, -8.137, -10.553], [-0.017, -5.431, -10.549], [-1.592, -2.74, -10.527], [-3.153, -5.45, -10.514], [0.047, -10.872, -10.496], [-4.686, -2.665, -10.466], [-0.022, -0.055, -10.466], [-1.58, -6.397, -9.907], [0.005, -3.608, -9.878], [-3.178, -9.102, -9.873], [1.554, -6.328, -9.868], [0.006, -9.065, -9.852], [-3.14, -3.643, -9.826], [-4.691, -0.855, -9.799], [-1.593, -0.945, -9.794], [-1.574, -6.37, -7.94], [-3.155, -9.082, -7.92], [1.568, -6.354, -7.918], [0.004, -3.629, -7.916], [0.003, -9.075, -7.904], [-3.142, -3.638, -7.886], [-4.71, -0.895, -7.866], [-1.576, -0.919, -7.861], [-0.006, -5.45, -7.333], [-3.144, -5.458, -7.324], [-1.577, -8.174, -7.325], [1.57, -8.166, -7.317], [-4.716, -2.725, -7.31], [3.143, -10.893, -7.301], [-1.568, -2.735, -7.297], [0.006, -10.888, -7.29], [-1.576, -8.172, -5.44], [-3.145, -5.452, -5.438], [-4.72, -2.725, -5.428], [1.572, -8.17, -5.435], [-0.004, -5.449, -5.444], [-1.572, -2.728, -5.42], [-3.144, 0.005, -5.415], [-0.002, 0.004, -5.423], [-3.147, -9.076, -4.752], [1.57, -6.354, -4.759], [0.001, -3.636, -4.752], [-0.002, -9.074, -4.752], [-1.574, -6.357, -4.757], [-3.147, -3.636, -4.754], [-4.719, -0.907, -4.751], [-1.572, -0.908, -4.749], [-3.145, -9.08, -2.798], [1.573, -6.356, -2.798], [0.0, -3.632, -2.798], [0.0, -9.08, -2.798], [-1.573, -6.356, -2.798], [-3.145, -3.632, -2.798], [-4.718, -0.908, -2.798], [-1.573, -0.908, -2.798], [-1.573, -8.172, -2.226], [-3.145, -5.448, -2.226], [-4.718, -2.724, -2.226], [1.573, -8.172, -2.226], [0.0, -5.448, -2.226], [-1.573, -2.724, -2.226], [-3.145, 0.0, -2.226], [0.0, 0.0, -2.226], [-1.573, -8.172, -0.334], [-3.145, -5.448, -0.334], [-4.718, -2.724, -0.334], [1.573, -8.172, -0.334], [0.0, -5.448, -0.334], [-1.573, -2.724, -0.334], [-3.145, 0.0, -0.334], [0.0, 0.0, -0.334], [-3.145, -9.08, 0.334], [1.573, -6.356, 0.334], [0.0, -3.632, 0.334], [0.0, -9.08, 0.334], [-1.573, -6.356, 0.334], [-3.145, -3.632, 0.334], [-4.718, -0.908, 0.334], [-1.573, -0.908, 0.334], [-3.145, -9.08, 2.3], [1.573, -6.356, 2.3], [0.0, -3.632, 2.3], [0.0, -9.08, 2.3], [-1.573, -6.356, 2.3], [-3.145, -3.632, 2.3], [-4.718, -0.908, 2.3], [-1.573, -0.908, 2.3], [-1.573, -8.172, 2.872], [-3.145, -5.448, 2.872], [-4.718, -2.724, 2.872], [1.573, -8.172, 2.872], [0.0, -5.448, 2.872], [-1.573, -2.724, 2.872], [-3.145, 0.0, 2.872], [0.0, 0.0, 2.872], [-1.574, -8.172, 4.774], [-3.147, -5.446, 4.771], [-4.72, -2.723, 4.77], [1.573, -8.172, 4.775], [-0.0, -5.445, 4.769], [-1.574, -2.724, 4.77], [-3.147, -0.0, 4.771], [-0.002, 0.0, 4.773], [-3.145, -9.082, 5.427], [1.571, -6.352, 5.422], [-0.001, -3.628, 5.427], [-0.001, -9.082, 5.423], [-1.572, -6.351, 5.422], [-3.147, -3.629, 5.428], [-4.719, -0.909, 5.426], [-1.575, -0.911, 5.426], [-1.567, -6.349, 7.393], [-4.719, -0.907, 7.396], [-3.148, -3.631, 7.398], [-1.576, -0.916, 7.398], [0.0, -3.626, 7.396], [1.57, -6.354, 7.396], [0.001, -9.082, 7.401], [-3.142, -9.083, 7.414], [1.57, -8.167, 7.937], [-1.565, -8.157, 7.945], [-0.005, -0.019, 7.955], [-3.144, -5.446, 7.951], [0.001, -5.435, 7.96], [-3.145, -0.007, 7.958], [-4.719, -2.721, 7.968], [-1.575, -2.731, 7.97], [-3.151, -5.454, 9.844], [1.561, -8.162, 9.849], [0.001, -5.415, 9.867], [-3.145, -0.006, 9.861], [-0.022, -0.031, 9.869], [-4.724, -2.705, 9.87], [-1.564, -8.14, 9.86], [-1.582, -2.743, 9.877], [-3.109, -9.108, 10.411], [1.564, -6.296, 10.507], [-0.042, -9.106, 10.503], [-3.167, -3.638, 10.558], [-0.0, -3.602, 10.581], [-1.6, -0.934, 10.583], [-4.719, -0.906, 10.573], [-1.581, -6.31, 10.588], [1.661, -8.229, 11.973], [-3.639, -4.032, 13.011], [-1.313, -5.407, 13.028], [-4.777, -0.506, 13.07], [-2.184, -1.593, 13.097], [-2.743, -7.694, 13.218], [-0.213, -8.929, 13.177], [0.149, -3.066, 13.205], [2.218, -10.127, 13.354], [1.142, -6.362, 13.373], [-4.135, -2.269, 14.591], [-2.035, -9.555, 14.631], [-3.125, -5.794, 14.68], [-1.835, -3.523, 14.641], [-0.873, -7.151, 14.736], [0.216, -10.804, 14.724], [0.234, -2.867, 15.918], [2.339, -10.121, 16.008], [1.287, -6.478, 16.015], [-2.255, -1.679, 16.085], [-4.783, -0.51, 16.213], [-1.228, -5.278, 16.117], [-0.165, -8.927, 16.119], [-2.7, -7.74, 16.231], [-3.729, -4.064, 16.244], [0.482, -10.712, 17.526], [-1.602, -3.424, 17.531], [-0.566, -7.062, 17.528], [-0.392, -1.084, 17.598], [0.651, -4.702, 17.613], [1.703, -8.343, 17.622], [-4.58, -0.408, 18.886], [-3.515, -4.042, 18.892], [-2.469, -7.67, 18.9], [0.254, -2.844, 19.02], [1.305, -6.485, 19.029], [2.341, -10.122, 19.028], [-2.257, -1.658, 19.145], [-1.198, -5.29, 19.158], [-0.163, -8.933, 19.133], [-0.142, -0.982, 20.433], [0.923, -4.612, 20.419], [1.992, -8.259, 20.438], [-4.17, -2.276, 20.512], [-3.101, -5.899, 20.533], [-2.079, -9.525, 20.525]]}, "structure_relaxed_in_r2scan": {"lattice_angstrom": [[-6.291, 0.0, 0.0], [3.145, -10.896, 0.0], [3.15, -3.432, 37.237]], "species": ["Ga", "Ga", "Ga", "Ga", "Ga", "Ga", "Ga", "Ga", "Ga", "Ni", "Ni", "Ni", "Ni", "Ni", "Ni", "Ga", "Ga", "Ga", "Ga", "Ga", "Ga", "Ga", "Ga", "N", "N", "N", "N", "N", "N", "N", "N", "Ga", "Ga", "Ga", "Ga", "Ga", "Ga", "Ga", "Ga", "N", "N", "N", "N", "N", "N", "N", "N", "Al", "Al", "Al", "Al", "Al", "Al", "Al", "Al", "N", "N", "N", "N", "N", "N", "N", "N", "Ga", "Ga", "Ga", "Ga", "Ga", "Ga", "Ga", "Ga", "N", "N", "N", "N", "N", "N", "N", "N", "Al", "Al", "Al", "Al", "Al", "Al", "Al", "Al", "N", "N", "N", "N", "N", "N", "N", "N", "Ga", "Ga", "Ga", "Ga", "Ga", "Ga", "Ga", "Ga", "N", "N", "N", "N", "N", "N", "N", "N", "Al", "Al", "Al", "Al", "Al", "Al", "Al", "Al", "N", "N", "N", "N", "N", "N", "N", "N", "Ga", "Ga", "Ga", "Ga", "Ga", "Ga", "Ga", "Ga", "N", "N", "N", "N", "N", "N", "N", "N", "Al", "Al", "Al", "Al", "Al", "Al", "Al", "Al", "N", "N", "N", "N", "N", "N", "N", "N", "Ga", "Ga", "Ga", "Ga", "Ga", "Ga", "Ga", "Ga", "Ni", "Ga", "Ga", "Ga", "Ga", "Ga", "Ga", "Ga", "Ga", "Ga", "Ni", "Ni", "Ni", "Ni", "Ni", "Ni", "Ga", "Ga", "Ga", "Ga", "Ga", "Ga", "Ga", "Ga", "Ga", "Ni", "Ni", "Ni", "Ni", "Ni", "Ni", "Ga", "Ga", "Ga", "Ga", "Ga", "Ga", "Ga", "Ga", "Ga", "Ni", "Ni", "Ni", "Ni", "Ni", "Ni"], "cartesian_positions_angstrom": [[-3.085, -5.469, -15.52], [1.706, -7.902, -15.369], [-2.062, -9.067, -15.456], [-4.167, -1.81, -15.441], [-0.31, -0.583, -15.342], [0.688, -4.253, -15.295], [-1.864, -3.061, -15.262], [0.249, -10.338, -15.228], [-0.752, -6.703, -15.065], [1.387, -6.046, -13.925], [-3.717, -3.712, -13.944], [0.162, -2.403, -13.925], [-2.757, -7.289, -13.923], [2.346, -9.655, -13.88], [-4.729, -0.002, -13.789], [-0.246, -5.241, -12.514], [-1.717, -8.784, -12.52], [-1.734, -2.888, -12.52], [1.633, -7.932, -12.479], [0.335, -10.742, -12.479], [-2.981, -5.391, -12.468], [-0.262, -0.478, -12.381], [-4.414, -2.254, -12.353], [-1.59, -8.244, -10.576], [1.558, -8.131, -10.537], [-0.014, -5.426, -10.535], [-1.595, -2.741, -10.499], [-3.149, -5.442, -10.505], [0.052, -10.868, -10.473], [-4.685, -2.663, -10.456], [-0.027, -0.061, -10.461], [-1.58, -6.393, -9.92], [0.005, -3.603, -9.886], [-3.183, -9.107, -9.887], [1.558, -6.32, -9.88], [0.002, -9.063, -9.857], [-3.144, -3.64, -9.828], [-4.691, -0.853, -9.811], [-1.592, -0.946, -9.791], [-1.573, -6.37, -7.932], [-3.156, -9.084, -7.914], [1.57, -6.352, -7.909], [0.005, -3.627, -7.904], [0.002, -9.072, -7.892], [-3.144, -3.637, -7.87], [-4.71, -0.892, -7.859], [-1.576, -0.92, -7.845], [-0.004, -5.448, -7.341], [-3.143, -5.457, -7.331], [-1.578, -8.173, -7.332], [1.571, -8.163, -7.325], [-4.717, -2.722, -7.314], [3.144, -10.893, -7.306], [-1.569, -2.736, -7.3], [0.005, -10.886, -7.296], [-1.576, -8.171, -5.433], [-3.144, -5.452, -5.431], [-4.719, -2.723, -5.419], [1.573, -8.169, -5.428], [-0.003, -5.449, -5.438], [-1.57, -2.728, -5.41], [-3.144, 0.007, -5.408], [-0.0, 0.005, -5.415], [-3.147, -9.075, -4.758], [1.571, -6.353, -4.765], [0.002, -3.636, -4.758], [-0.001, -9.073, -4.759], [-1.572, -6.356, -4.763], [-3.146, -3.636, -4.761], [-4.718, -0.906, -4.757], [-1.571, -0.908, -4.756], [-3.145, -9.08, -2.798], [1.573, -6.356, -2.798], [0.0, -3.632, -2.798], [0.0, -9.08, -2.798], [-1.573, -6.356, -2.798], [-3.145, -3.632, -2.798], [-4.718, -0.908, -2.798], [-1.573, -0.908, -2.798], [-1.573, -8.172, -2.226], [-3.145, -5.448, -2.226], [-4.718, -2.724, -2.226], [1.573, -8.172, -2.226], [0.0, -5.448, -2.226], [-1.573, -2.724, -2.226], [-3.145, 0.0, -2.226], [0.0, 0.0, -2.226], [-1.573, -8.172, -0.334], [-3.145, -5.448, -0.334], [-4.718, -2.724, -0.334], [1.573, -8.172, -0.334], [0.0, -5.448, -0.334], [-1.573, -2.724, -0.334], [-3.145, 0.0, -0.334], [0.0, 0.0, -0.334], [-3.145, -9.08, 0.334], [1.573, -6.356, 0.334], [0.0, -3.632, 0.334], [0.0, -9.08, 0.334], [-1.573, -6.356, 0.334], [-3.145, -3.632, 0.334], [-4.718, -0.908, 0.334], [-1.573, -0.908, 0.334], [-3.145, -9.08, 2.3], [1.573, -6.356, 2.3], [0.0, -3.632, 2.3], [0.0, -9.08, 2.3], [-1.573, -6.356, 2.3], [-3.145, -3.632, 2.3], [-4.718, -0.908, 2.3], [-1.573, -0.908, 2.3], [-1.573, -8.172, 2.872], [-3.145, -5.448, 2.872], [-4.718, -2.724, 2.872], [1.573, -8.172, 2.872], [0.0, -5.448, 2.872], [-1.573, -2.724, 2.872], [-3.145, 0.0, 2.872], [0.0, 0.0, 2.872], [-1.575, -8.168, 4.766], [-3.147, -5.445, 4.764], [-4.72, -2.721, 4.762], [1.574, -8.17, 4.766], [-0.001, -5.442, 4.762], [-1.575, -2.723, 4.762], [-3.146, 0.002, 4.763], [-0.003, 0.002, 4.765], [-3.145, -9.08, 5.434], [1.569, -6.35, 5.43], [-0.002, -3.626, 5.436], [-0.001, -9.078, 5.427], [-1.572, -6.348, 5.431], [-3.148, -3.628, 5.435], [-4.72, -0.906, 5.432], [-1.575, -0.91, 5.433], [-1.572, -6.344, 7.388], [-4.721, -0.902, 7.387], [-3.153, -3.629, 7.391], [-1.579, -0.913, 7.391], [-0.003, -3.622, 7.391], [1.565, -6.352, 7.386], [-0.002, -9.076, 7.386], [-3.144, -9.08, 7.403], [1.567, -8.164, 7.954], [-1.566, -8.152, 7.961], [-0.008, -0.015, 7.972], [-3.151, -5.444, 7.97], [-0.003, -5.429, 7.98], [-3.148, 0.001, 7.969], [-4.722, -2.714, 7.983], [-1.581, -2.729, 7.987], [-3.161, -5.452, 9.846], [1.555, -8.163, 9.838], [-0.004, -5.4, 9.873], [-3.15, 0.008, 9.854], [-0.026, -0.03, 9.872], [-4.722, -2.69, 9.865], [-1.566, -8.134, 9.862], [-1.596, -2.738, 9.878], [-3.115, -9.102, 10.426], [1.554, -6.301, 10.537], [-0.042, -9.097, 10.539], [-3.18, -3.639, 10.595], [0.002, -3.578, 10.604], [-1.614, -0.93, 10.599], [-4.716, -0.895, 10.606], [-1.586, -6.296, 10.62], [1.676, -8.227, 11.958], [-3.617, -4.027, 13.027], [-1.262, -5.406, 13.055], [-4.774, -0.526, 13.074], [-2.172, -1.6, 13.105], [-2.708, -7.668, 13.165], [-0.173, -8.937, 13.189], [0.157, -3.053, 13.186], [2.224, -10.138, 13.322], [1.167, -6.346, 13.336], [-4.127, -2.264, 14.605], [-2.031, -9.552, 14.6], [-3.108, -5.804, 14.673], [-1.811, -3.516, 14.641], [-0.849, -7.172, 14.734], [0.218, -10.809, 14.721], [0.24, -2.876, 15.913], [2.345, -10.131, 15.98], [1.285, -6.493, 15.972], [-2.254, -1.691, 16.083], [-4.783, -0.51, 16.209], [-1.243, -5.291, 16.115], [-0.163, -8.937, 16.112], [-2.704, -7.731, 16.212], [-3.725, -4.068, 16.233], [0.478, -10.725, 17.507], [-1.604, -3.436, 17.524], [-0.561, -7.069, 17.522], [-0.398, -1.088, 17.588], [0.65, -4.723, 17.586], [1.703, -8.36, 17.606], [-4.578, -0.43, 18.882], [-3.516, -4.058, 18.89], [-2.467, -7.68, 18.891], [0.255, -2.86, 19.0], [1.306, -6.503, 19.008], [2.335, -10.134, 19.017], [-2.267, -1.666, 19.134], [-1.208, -5.298, 19.139], [-0.166, -8.94, 19.108], [-0.146, -1.002, 20.417], [0.92, -4.627, 20.402], [1.995, -8.27, 20.428], [-4.189, -2.294, 20.506], [-3.125, -5.906, 20.527], [-2.085, -9.546, 20.502]]}}, {"contact_face": "(10-11)", "contact_strains_percent": [1.4, -6.2], "area_angstrom2": 68.5, "formula": "Al32Ga84N72Ni27", "electron_barrier_eV": 1.55, "hole_barrier_eV": 2.63, "interface_energy_J_per_m2": 1.43, "rough_electron_barrier_at_the_opposite_face_eV": 1.36, "k_mesh": [4, 4, 1], "largest_force_eV_per_angstrom": 0.087, "relaxation_settled": true, "thickest_mixed_layer_angstrom": 0.0, "contact_atoms": 71, "contact_atoms_over_3.6_angstrom_from_the_semiconductors": 52, "structure_from_the_learned_potential": {"lattice_angstrom": [[-6.291, 0.0, 0.0], [3.145, -10.896, 0.0], [-1.99, 4.722, 37.467]], "species": ["Ga", "Ga", "Ga", "Ga", "Ga", "Ga", "Ga", "Ga", "Ga", "Ni", "Ni", "Ni", "Ni", "Ni", "Ni", "Ni", "Ga", "Ga", "Ga", "Ga", "Ga", "Ga", "Ga", "Ga", "N", "N", "N", "N", "N", "N", "N", "N", "Ga", "Ga", "Ga", "Ga", "Ga", "Ga", "Ga", "Ga", "N", "N", "N", "N", "N", "N", "N", "N", "Al", "Al", "Al", "Al", "Al", "Al", "Al", "Al", "N", "N", "N", "N", "N", "N", "N", "N", "Ga", "Ga", "Ga", "Ga", "Ga", "Ga", "Ga", "Ga", "N", "N", "N", "N", "N", "N", "N", "N", "Al", "Al", "Al", "Al", "Al", "Al", "Al", "Al", "N", "N", "N", "N", "N", "N", "N", "N", "Ga", "Ga", "Ga", "Ga", "Ga", "Ga", "Ga", "Ga", "N", "N", "N", "N", "N", "N", "N", "N", "Al", "Al", "Al", "Al", "Al", "Al", "Al", "Al", "N", "N", "N", "N", "N", "N", "N", "N", "Ga", "Ga", "Ga", "Ga", "Ga", "Ga", "Ga", "Ga", "N", "N", "N", "N", "N", "N", "N", "N", "Al", "Al", "Al", "Al", "Al", "Al", "Al", "Al", "N", "N", "N", "N", "N", "N", "N", "N", "Ga", "Ga", "Ga", "Ga", "Ga", "Ga", "Ga", "Ga", "Ni", "Ni", "Ga", "Ga", "Ga", "Ga", "Ga", "Ga", "Ga", "Ga", "Ga", "Ni", "Ni", "Ni", "Ni", "Ni", "Ni", "Ga", "Ga", "Ga", "Ga", "Ga", "Ga", "Ga", "Ga", "Ga", "Ni", "Ni", "Ni", "Ni", "Ni", "Ni", "Ga", "Ga", "Ga", "Ga", "Ga", "Ga", "Ga", "Ga", "Ga", "Ni", "Ni", "Ni", "Ni", "Ni", "Ni"], "cartesian_positions_angstrom": [[-4.735, -2.57, -15.592], [0.195, -4.994, -15.638], [1.261, -8.555, -15.602], [-3.626, -6.157, -15.489], [-0.816, -1.314, -15.554], [-2.543, -9.752, -15.378], [-0.01, -10.867, -15.464], [-2.145, -3.828, -15.34], [-1.081, -7.321, -15.309], [-5.119, -0.794, -14.058], [-4.274, -4.36, -14.068], [-2.782, -1.891, -14.04], [-3.145, -7.927, -13.973], [1.821, -10.357, -13.989], [-0.22, -3.157, -13.999], [0.835, -6.747, -13.954], [-3.298, -5.876, -12.578], [-1.253, -8.056, -12.556], [-0.1, -10.834, -12.543], [0.007, -5.129, -12.534], [-4.649, -2.605, -12.496], [1.398, -8.479, -12.442], [-1.645, -2.805, -12.301], [-3.041, -10.768, -12.294], [-3.165, -5.504, -10.616], [0.0, -5.396, -10.565], [-1.531, -8.149, -10.554], [-3.159, -0.011, -10.544], [-4.716, -2.709, -10.538], [1.568, -8.214, -10.504], [-1.598, -2.727, -10.428], [-3.127, -10.88, -10.423], [1.543, -6.377, -9.897], [-1.564, -6.339, -9.897], [-3.184, -3.692, -9.869], [-3.111, -9.025, -9.838], [-1.597, -0.883, -9.826], [-0.01, -9.097, -9.832], [0.014, -3.618, -9.828], [-4.691, -0.916, -9.811], [1.566, -6.359, -7.936], [-1.571, -6.35, -7.934], [-3.156, -3.65, -7.92], [-3.134, -9.069, -7.895], [-1.576, -0.903, -7.888], [0.004, -3.628, -7.894], [-0.001, -9.087, -7.89], [-4.711, -0.915, -7.878], [-3.15, -5.46, -7.325], [-0.001, -5.451, -7.322], [-1.581, -2.729, -7.319], [1.573, -8.17, -7.318], [-1.567, -8.162, -7.31], [-3.142, -10.89, -7.308], [-4.716, -2.731, -7.298], [0.001, -10.894, -7.287], [-1.572, -8.166, -5.43], [-3.148, -5.451, -5.441], [-4.718, -2.726, -5.423], [1.572, -8.169, -5.436], [-0.001, -5.45, -5.439], [-1.578, -2.726, -5.437], [-3.146, 0.002, -5.415], [-0.001, 0.002, -5.429], [-3.145, -9.076, -4.754], [1.571, -6.355, -4.755], [-0.003, -3.634, -4.755], [0.001, -9.075, -4.751], [-1.574, -6.353, -4.754], [-3.146, -3.636, -4.753], [-4.72, -0.908, -4.749], [-1.572, -0.91, -4.752], [-3.145, -9.08, -2.798], [1.573, -6.356, -2.798], [0.0, -3.632, -2.798], [0.0, -9.08, -2.798], [-1.573, -6.356, -2.798], [-3.145, -3.632, -2.798], [-4.718, -0.908, -2.798], [-1.573, -0.908, -2.798], [-1.573, -8.172, -2.226], [-3.145, -5.448, -2.226], [-4.718, -2.724, -2.226], [1.573, -8.172, -2.226], [0.0, -5.448, -2.226], [-1.573, -2.724, -2.226], [-3.145, 0.0, -2.226], [0.0, 0.0, -2.226], [-1.573, -8.172, -0.334], [-3.145, -5.448, -0.334], [-4.718, -2.724, -0.334], [1.573, -8.172, -0.334], [0.0, -5.448, -0.334], [-1.573, -2.724, -0.334], [-3.145, 0.0, -0.334], [0.0, 0.0, -0.334], [-3.145, -9.08, 0.334], [1.573, -6.356, 0.334], [0.0, -3.632, 0.334], [0.0, -9.08, 0.334], [-1.573, -6.356, 0.334], [-3.145, -3.632, 0.334], [-4.718, -0.908, 0.334], [-1.573, -0.908, 0.334], [-3.145, -9.08, 2.3], [1.573, -6.356, 2.3], [0.0, -3.632, 2.3], [0.0, -9.08, 2.3], [-1.573, -6.356, 2.3], [-3.145, -3.632, 2.3], [-4.718, -0.908, 2.3], [-1.573, -0.908, 2.3], [-1.573, -8.172, 2.872], [-3.145, -5.448, 2.872], [-4.718, -2.724, 2.872], [1.573, -8.172, 2.872], [0.0, -5.448, 2.872], [-1.573, -2.724, 2.872], [-3.145, 0.0, 2.872], [0.0, 0.0, 2.872], [-1.572, -8.174, 4.773], [-3.147, -5.444, 4.771], [-4.72, -2.722, 4.775], [1.572, -8.175, 4.773], [-0.002, -5.444, 4.771], [-1.575, -2.721, 4.775], [-3.148, -0.001, 4.776], [0.001, -0.001, 4.773], [-3.144, -9.083, 5.422], [1.571, -6.356, 5.413], [-0.002, -3.628, 5.422], [0.001, -9.082, 5.425], [-1.574, -6.356, 5.412], [-3.146, -3.628, 5.423], [-4.72, -0.907, 5.43], [-1.572, -0.903, 5.426], [1.57, -6.357, 7.382], [-1.569, -0.898, 7.402], [-1.576, -6.358, 7.385], [-3.14, -9.083, 7.4], [-0.003, -3.627, 7.405], [-4.719, -0.914, 7.415], [-3.146, -3.626, 7.41], [0.004, -9.086, 7.411], [-1.571, -8.169, 7.937], [-3.152, -5.454, 7.931], [-4.723, -2.726, 7.958], [-0.001, -5.452, 7.933], [1.582, -8.166, 7.943], [-1.572, -2.705, 7.952], [-3.145, -0.01, 7.964], [3.148, -10.894, 7.973], [-0.013, -5.452, 9.827], [-3.166, -5.455, 9.835], [1.587, -8.157, 9.848], [-1.573, -8.159, 9.847], [-1.581, -2.675, 9.867], [-3.154, -0.021, 9.881], [-3.14, -10.889, 9.885], [-4.732, -2.731, 9.891], [0.038, -9.099, 10.444], [-3.098, -3.657, 10.46], [-1.589, -6.292, 10.486], [-0.074, -3.665, 10.491], [-3.17, -9.079, 10.542], [-4.731, -0.886, 10.575], [1.541, -6.342, 10.595], [-1.571, -0.87, 10.636], [-1.442, -8.095, 11.986], [-4.697, -2.982, 12.027], [-4.353, -5.137, 13.047], [0.524, -7.36, 13.086], [-1.597, -0.186, 13.127], [-0.52, -3.826, 13.131], [-3.32, -8.666, 13.208], [-5.336, -1.184, 13.279], [-1.885, -6.162, 13.366], [-2.832, -2.643, 13.398], [-0.8, -9.817, 13.456], [-4.928, -3.24, 14.624], [-3.917, -6.829, 14.709], [1.19, -9.198, 14.729], [-0.953, -1.952, 14.739], [-2.874, -10.474, 14.77], [0.105, -5.574, 14.764], [-3.058, -2.631, 16.057], [-0.967, -9.865, 16.096], [-1.996, -6.243, 16.044], [-1.612, -0.174, 16.16], [0.486, -7.445, 16.151], [-0.522, -3.804, 16.152], [-5.356, -1.396, 16.271], [-3.276, -8.599, 16.312], [-4.322, -4.984, 16.281], [-1.191, -2.047, 17.563], [0.901, -9.282, 17.597], [-0.147, -5.665, 17.592], [-3.455, -0.752, 17.667], [-1.36, -8.002, 17.69], [-2.406, -4.4, 17.67], [-5.566, -1.448, 18.924], [-3.48, -8.674, 18.966], [-4.528, -5.051, 18.947], [-0.955, -9.869, 19.091], [-2.018, -6.249, 19.1], [-3.055, -2.615, 19.063], [-1.591, -0.188, 19.174], [0.482, -7.429, 19.236], [-0.549, -3.802, 19.209], [-3.723, -0.857, 20.472], [-1.625, -8.122, 20.545], [-2.683, -4.45, 20.482], [-2.834, -10.5, 20.523], [-3.911, -6.784, 20.596], [-4.92, -3.201, 20.592]]}, "structure_relaxed_in_r2scan": {"lattice_angstrom": [[-6.291, 0.0, 0.0], [3.145, -10.896, 0.0], [-1.983, 4.799, 37.377]], "species": ["Ga", "Ga", "Ga", "Ga", "Ga", "Ga", "Ga", "Ga", "Ga", "Ni", "Ni", "Ni", "Ni", "Ni", "Ni", "Ni", "Ga", "Ga", "Ga", "Ga", "Ga", "Ga", "Ga", "Ga", "N", "N", "N", "N", "N", "N", "N", "N", "Ga", "Ga", "Ga", "Ga", "Ga", "Ga", "Ga", "Ga", "N", "N", "N", "N", "N", "N", "N", "N", "Al", "Al", "Al", "Al", "Al", "Al", "Al", "Al", "N", "N", "N", "N", "N", "N", "N", "N", "Ga", "Ga", "Ga", "Ga", "Ga", "Ga", "Ga", "Ga", "N", "N", "N", "N", "N", "N", "N", "N", "Al", "Al", "Al", "Al", "Al", "Al", "Al", "Al", "N", "N", "N", "N", "N", "N", "N", "N", "Ga", "Ga", "Ga", "Ga", "Ga", "Ga", "Ga", "Ga", "N", "N", "N", "N", "N", "N", "N", "N", "Al", "Al", "Al", "Al", "Al", "Al", "Al", "Al", "N", "N", "N", "N", "N", "N", "N", "N", "Ga", "Ga", "Ga", "Ga", "Ga", "Ga", "Ga", "Ga", "N", "N", "N", "N", "N", "N", "N", "N", "Al", "Al", "Al", "Al", "Al", "Al", "Al", "Al", "N", "N", "N", "N", "N", "N", "N", "N", "Ga", "Ga", "Ga", "Ga", "Ga", "Ga", "Ga", "Ga", "Ni", "Ni", "Ga", "Ga", "Ga", "Ga", "Ga", "Ga", "Ga", "Ga", "Ga", "Ni", "Ni", "Ni", "Ni", "Ni", "Ni", "Ga", "Ga", "Ga", "Ga", "Ga", "Ga", "Ga", "Ga", "Ga", "Ni", "Ni", "Ni", "Ni", "Ni", "Ni", "Ga", "Ga", "Ga", "Ga", "Ga", "Ga", "Ga", "Ga", "Ga", "Ni", "Ni", "Ni", "Ni", "Ni", "Ni"], "cartesian_positions_angstrom": [[-4.769, -2.652, -15.58], [0.197, -5.066, -15.566], [1.272, -8.628, -15.504], [-3.603, -6.219, -15.418], [-0.833, -1.382, -15.524], [-2.594, -9.845, -15.369], [-0.027, -10.925, -15.405], [-2.118, -3.887, -15.299], [-1.056, -7.407, -15.241], [-5.147, -0.865, -14.06], [-4.233, -4.381, -14.032], [-2.871, -1.979, -14.028], [-3.123, -8.016, -13.908], [1.799, -10.522, -13.946], [-0.201, -3.211, -13.98], [0.878, -6.759, -13.896], [-3.31, -5.95, -12.568], [-1.22, -8.103, -12.518], [-0.145, -10.791, -12.535], [-0.001, -5.139, -12.519], [-4.687, -2.609, -12.48], [1.367, -8.553, -12.436], [-1.62, -2.772, -12.318], [-2.88, -10.531, -12.342], [-3.167, -5.5, -10.603], [-0.004, -5.389, -10.54], [-1.527, -8.134, -10.501], [-3.159, -0.005, -10.516], [-4.722, -2.7, -10.528], [1.562, -8.218, -10.482], [-1.595, -2.711, -10.429], [-3.108, -10.846, -10.445], [1.538, -6.379, -9.906], [-1.567, -6.328, -9.887], [-3.183, -3.677, -9.888], [-3.114, -9.015, -9.824], [-1.575, -0.856, -9.866], [-0.01, -9.095, -9.816], [0.009, -3.609, -9.834], [-4.697, -0.901, -9.821], [1.565, -6.356, -7.924], [-1.572, -6.342, -7.911], [-3.155, -3.644, -7.92], [-3.133, -9.064, -7.871], [-1.568, -0.896, -7.897], [0.005, -3.623, -7.887], [-0.001, -9.084, -7.865], [-4.711, -0.911, -7.871], [-3.152, -5.453, -7.329], [0.0, -5.444, -7.325], [-1.579, -2.719, -7.334], [1.574, -8.165, -7.315], [-1.566, -8.156, -7.307], [-3.14, -10.887, -7.312], [-4.714, -2.726, -7.307], [0.006, -10.895, -7.298], [-1.57, -8.163, -5.418], [-3.148, -5.447, -5.434], [-4.716, -2.724, -5.42], [1.574, -8.165, -5.423], [0.001, -5.445, -5.431], [-1.577, -2.723, -5.436], [-3.143, 0.001, -5.412], [0.001, 0.004, -5.42], [-3.144, -9.074, -4.759], [1.572, -6.352, -4.758], [-0.003, -3.63, -4.762], [0.002, -9.075, -4.757], [-1.573, -6.349, -4.759], [-3.144, -3.633, -4.759], [-4.718, -0.906, -4.756], [-1.57, -0.908, -4.757], [-3.145, -9.08, -2.798], [1.573, -6.356, -2.798], [0.0, -3.632, -2.798], [0.0, -9.08, -2.798], [-1.573, -6.356, -2.798], [-3.145, -3.632, -2.798], [-4.718, -0.908, -2.798], [-1.573, -0.908, -2.798], [-1.573, -8.172, -2.226], [-3.145, -5.448, -2.226], [-4.718, -2.724, -2.226], [1.573, -8.172, -2.226], [0.0, -5.448, -2.226], [-1.573, -2.724, -2.226], [-3.145, 0.0, -2.226], [0.0, 0.0, -2.226], [-1.573, -8.172, -0.334], [-3.145, -5.448, -0.334], [-4.718, -2.724, -0.334], [1.573, -8.172, -0.334], [0.0, -5.448, -0.334], [-1.573, -2.724, -0.334], [-3.145, 0.0, -0.334], [0.0, 0.0, -0.334], [-3.145, -9.08, 0.334], [1.573, -6.356, 0.334], [0.0, -3.632, 0.334], [0.0, -9.08, 0.334], [-1.573, -6.356, 0.334], [-3.145, -3.632, 0.334], [-4.718, -0.908, 0.334], [-1.573, -0.908, 0.334], [-3.145, -9.08, 2.3], [1.573, -6.356, 2.3], [0.0, -3.632, 2.3], [0.0, -9.08, 2.3], [-1.573, -6.356, 2.3], [-3.145, -3.632, 2.3], [-4.718, -0.908, 2.3], [-1.573, -0.908, 2.3], [-1.573, -8.172, 2.872], [-3.145, -5.448, 2.872], [-4.718, -2.724, 2.872], [1.573, -8.172, 2.872], [0.0, -5.448, 2.872], [-1.573, -2.724, 2.872], [-3.145, 0.0, 2.872], [0.0, 0.0, 2.872], [-1.574, -8.174, 4.765], [-3.15, -5.443, 4.764], [-4.721, -2.722, 4.768], [1.57, -8.174, 4.765], [-0.004, -5.444, 4.764], [-1.577, -2.72, 4.768], [-3.15, -0.001, 4.768], [-0.002, -0.0, 4.767], [-3.147, -9.081, 5.428], [1.568, -6.356, 5.418], [-0.004, -3.628, 5.427], [-0.002, -9.083, 5.432], [-1.578, -6.357, 5.418], [-3.149, -3.628, 5.431], [-4.723, -0.908, 5.436], [-1.575, -0.903, 5.432], [1.561, -6.356, 7.375], [-1.577, -0.897, 7.394], [-1.584, -6.359, 7.374], [-3.148, -9.079, 7.39], [-0.011, -3.627, 7.392], [-4.729, -0.915, 7.404], [-3.151, -3.627, 7.401], [-0.004, -9.088, 7.399], [-1.578, -8.169, 7.955], [-3.16, -5.455, 7.948], [-4.731, -2.729, 7.975], [-0.012, -5.451, 7.946], [1.571, -8.166, 7.96], [-1.577, -2.702, 7.968], [-3.156, -0.013, 7.981], [3.14, -10.89, 7.986], [-0.031, -5.448, 9.823], [-3.179, -5.454, 9.839], [1.566, -8.155, 9.852], [-1.582, -8.162, 9.838], [-1.586, -2.668, 9.872], [-3.172, -0.034, 9.883], [-3.154, -10.877, 9.882], [-4.75, -2.736, 9.879], [0.023, -9.111, 10.484], [-3.109, -3.647, 10.474], [-1.602, -6.298, 10.518], [-0.088, -3.669, 10.534], [-3.178, -9.065, 10.57], [-4.756, -0.902, 10.604], [1.517, -6.338, 10.63], [-1.58, -0.858, 10.664], [-1.431, -8.1, 11.973], [-4.689, -3.016, 12.031], [-4.346, -5.165, 13.039], [0.5, -7.38, 13.13], [-1.597, -0.208, 13.15], [-0.495, -3.825, 13.143], [-3.308, -8.7, 13.19], [-5.332, -1.176, 13.224], [-1.868, -6.132, 13.319], [-2.79, -2.654, 13.355], [-0.773, -9.856, 13.402], [-4.891, -3.225, 14.604], [-3.886, -6.848, 14.689], [1.204, -9.197, 14.722], [-0.906, -1.967, 14.743], [-2.86, -10.491, 14.752], [0.123, -5.57, 14.77], [-3.033, -2.625, 16.03], [-0.946, -9.853, 16.06], [-1.968, -6.254, 16.005], [-1.584, -0.176, 16.142], [0.519, -7.44, 16.145], [-0.464, -3.794, 16.16], [-5.32, -1.386, 16.251], [-3.244, -8.614, 16.285], [-4.292, -4.993, 16.258], [-1.173, -2.044, 17.542], [0.924, -9.294, 17.57], [-0.135, -5.656, 17.571], [-3.435, -0.744, 17.643], [-1.34, -8.001, 17.68], [-2.382, -4.399, 17.636], [-5.546, -1.442, 18.903], [-3.459, -8.668, 18.927], [-4.518, -5.03, 18.93], [-0.93, -9.86, 19.082], [-1.987, -6.234, 19.083], [-3.051, -2.616, 19.033], [-1.578, -0.199, 19.161], [0.506, -7.43, 19.198], [-0.538, -3.794, 19.202], [-3.71, -0.862, 20.454], [-1.632, -8.114, 20.535], [-2.672, -4.434, 20.471], [-2.813, -10.501, 20.496], [-3.882, -6.779, 20.544], [-4.905, -3.185, 20.585]]}}, {"contact_face": "(0001)", "contact_strains_percent": [3.5, 3.5], "area_angstrom2": 60.0, "formula": "Al28Ga70N63Ni21", "electron_barrier_eV": 1.69, "hole_barrier_eV": 2.49, "interface_energy_J_per_m2": 1.78, "rough_electron_barrier_at_the_opposite_face_eV": 1.59, "k_mesh": [4, 4, 1], "largest_force_eV_per_angstrom": 0.108, "relaxation_settled": true, "thickest_mixed_layer_angstrom": 0.0, "contact_atoms": 56, "contact_atoms_over_3.6_angstrom_from_the_semiconductors": 40, "structure_from_the_learned_potential": {"lattice_angstrom": [[-1.573, 8.172, 0.0], [-6.291, -5.448, 0.0], [-1.579, 2.724, 36.791]], "species": ["Ga", "Ga", "Ga", "Ga", "Ni", "Ni", "Ni", "Ni", "Ga", "Ga", "Ga", "Ga", "Ga", "Ga", "Ga", "N", "N", "N", "N", "N", "N", "N", "Ga", "Ga", "Ga", "Ga", "Ga", "Ga", "Ga", "N", "N", "N", "N", "N", "N", "N", "Al", "Al", "Al", "Al", "Al", "Al", "Al", "N", "N", "N", "N", "N", "N", "N", "Ga", "Ga", "Ga", "Ga", "Ga", "Ga", "Ga", "N", "N", "N", "N", "N", "N", "N", "Al", "Al", "Al", "Al", "Al", "Al", "Al", "N", "N", "N", "N", "N", "N", "N", "Ga", "Ga", "Ga", "Ga", "Ga", "Ga", "Ga", "N", "N", "N", "N", "N", "N", "N", "Al", "Al", "Al", "Al", "Al", "Al", "Al", "N", "N", "N", "N", "N", "N", "N", "Ga", "Ga", "Ga", "Ga", "Ga", "Ga", "Ga", "N", "N", "N", "N", "N", "N", "N", "Al", "Al", "Al", "Al", "Al", "Al", "Al", "N", "N", "N", "N", "N", "N", "N", "Ga", "Ga", "Ga", "Ga", "Ga", "Ga", "Ga", "Ni", "Ga", "Ga", "Ga", "Ga", "Ni", "Ni", "Ni", "Ni", "Ga", "Ga", "Ga", "Ga", "Ga", "Ga", "Ga", "Ga", "Ni", "Ni", "Ni", "Ni", "Ga", "Ga", "Ga", "Ga", "Ni", "Ni", "Ni", "Ni", "Ga", "Ga", "Ga", "Ga", "Ga", "Ga", "Ga", "Ga", "Ni", "Ni", "Ni", "Ni"], "cartesian_positions_angstrom": [[-4.103, -0.378, -14.835], [-4.565, 3.741, -14.835], [-1.57, 6.355, -14.803], [-0.767, 2.082, -14.83], [-6.303, -1.277, -14.053], [-2.673, -2.073, -14.05], [-6.748, 3.35, -14.046], [-3.144, 1.815, -14.003], [-4.719, -2.725, -12.729], [-4.93, 2.422, -12.534], [-1.731, 3.059, -12.533], [-2.778, -0.037, -12.535], [-1.596, 7.952, -12.314], [-2.949, 5.533, -12.316], [-6.479, 0.122, -12.314], [-4.719, -2.726, -10.697], [-4.746, 2.698, -10.582], [-3.111, -0.013, -10.582], [-1.581, 2.759, -10.58], [-7.868, 2.723, -10.404], [-6.29, 0.003, -10.405], [-3.145, 5.444, -10.404], [-6.287, -3.592, -9.915], [-3.146, 1.815, -9.915], [-4.756, 4.523, -9.915], [-4.686, -0.933, -9.916], [-6.279, 1.823, -9.777], [-1.587, -0.902, -9.776], [-1.573, 4.525, -9.776], [-3.145, 1.815, -7.945], [-6.29, -3.617, -7.941], [-4.705, -0.918, -7.942], [-4.733, 4.532, -7.941], [-6.284, 1.817, -7.855], [-1.578, -0.904, -7.855], [-1.574, 4.532, -7.855], [-4.718, -2.725, -7.33], [-6.278, -0.011, -7.308], [-3.16, 5.441, -7.309], [-6.289, -5.433, -7.308], [-1.573, 2.712, -7.315], [-4.708, 2.728, -7.314], [-3.155, 0.005, -7.315], [-4.719, -2.724, -5.442], [-6.287, -0.004, -5.427], [-3.154, 0.005, -5.432], [-4.712, 2.728, -5.432], [0.0, 0.007, -5.427], [-1.574, 2.716, -5.432], [-3.153, 5.446, -5.427], [-6.29, -3.63, -4.753], [-1.575, 4.538, -4.759], [-4.718, -0.91, -4.753], [-6.289, 1.817, -4.759], [-1.575, -0.905, -4.759], [-3.146, 1.816, -4.751], [-4.722, 4.542, -4.753], [-6.291, -3.632, -2.798], [-1.573, 4.54, -2.798], [-4.718, -0.908, -2.798], [-6.291, 1.816, -2.798], [-1.573, -0.908, -2.798], [-3.145, 1.816, -2.798], [-4.718, 4.54, -2.798], [-4.718, -2.724, -2.226], [-6.291, 0.0, -2.226], [-3.145, 0.0, -2.226], [-4.718, 2.724, -2.226], [0.0, 0.0, -2.226], [-1.573, 2.724, -2.226], [-3.145, 5.448, -2.226], [-4.718, -2.724, -0.334], [-6.291, 0.0, -0.334], [-3.145, 0.0, -0.334], [-4.718, 2.724, -0.334], [0.0, 0.0, -0.334], [-1.573, 2.724, -0.334], [-3.145, 5.448, -0.334], [-6.291, -3.632, 0.334], [-1.573, 4.54, 0.334], [-4.718, -0.908, 0.334], [-6.291, 1.816, 0.334], [-1.573, -0.908, 0.334], [-3.145, 1.816, 0.334], [-4.718, 4.54, 0.334], [-6.291, -3.632, 2.3], [-1.573, 4.54, 2.3], [-4.718, -0.908, 2.3], [-6.291, 1.816, 2.3], [-1.573, -0.908, 2.3], [-3.145, 1.816, 2.3], [-4.718, 4.54, 2.3], [-4.718, -2.724, 2.872], [-6.291, 0.0, 2.872], [-3.145, 0.0, 2.872], [-4.718, 2.724, 2.872], [0.0, 0.0, 2.872], [-1.573, 2.724, 2.872], [-3.145, 5.448, 2.872], [-4.715, -2.725, 4.77], [-6.291, 0.002, 4.78], [-3.146, -0.003, 4.772], [-4.72, 2.728, 4.77], [0.001, 0.002, 4.772], [-1.577, 2.727, 4.773], [-3.148, 5.447, 4.77], [-6.29, -3.625, 5.417], [-1.579, 4.543, 5.424], [-4.717, -0.914, 5.424], [-6.288, 1.822, 5.424], [-1.569, -0.911, 5.418], [-3.152, 1.815, 5.417], [-4.718, 4.541, 5.434], [-3.157, 1.809, 7.388], [-4.718, 4.54, 7.413], [-6.292, -3.617, 7.388], [-1.585, 4.543, 7.409], [-4.714, -0.918, 7.41], [-6.282, 1.824, 7.41], [-1.56, -0.914, 7.388], [-3.126, -0.008, 7.93], [-6.292, -5.426, 7.928], [-6.291, -0.0, 7.918], [-3.161, 5.454, 7.982], [-1.59, 2.714, 7.929], [-4.716, -2.738, 7.982], [-4.706, 2.734, 7.982], [-3.087, -0.043, 9.826], [-6.282, -5.371, 9.823], [-6.294, 0.0, 9.831], [-1.643, 2.696, 9.825], [-3.165, 5.46, 9.908], [-4.72, -2.743, 9.906], [-4.7, 2.734, 9.905], [-1.483, -0.892, 10.565], [-4.668, -0.892, 10.438], [-1.589, 4.489, 10.438], [-6.33, 1.856, 10.432], [-6.349, -3.56, 10.564], [-3.18, 1.733, 10.565], [-4.721, 4.541, 10.754], [-6.292, 0.004, 12.051], [-5.51, 2.3, 12.896], [-1.578, 0.91, 12.796], [-4.701, -1.826, 12.901], [-2.385, 4.984, 12.899], [-3.927, 0.524, 13.15], [-7.031, -2.307, 13.151], [-4.721, 4.543, 13.247], [-7.928, 1.794, 13.149], [-2.371, -1.357, 14.151], [-3.141, 2.729, 14.152], [-5.514, -4.095, 14.152], [-6.294, 0.005, 14.349], [-3.892, 0.466, 15.571], [-7.092, -2.311, 15.572], [-4.721, 4.538, 15.619], [-7.899, 1.847, 15.571], [-2.356, -1.353, 16.633], [-5.519, -4.084, 16.634], [-3.144, 2.715, 16.634], [-6.295, 0.0, 16.667], [-4.718, -1.82, 17.288], [-1.577, 0.908, 17.305], [-5.507, 2.275, 17.288], [-2.368, 4.993, 17.288], [-3.932, 0.455, 17.963], [-7.083, -2.273, 17.963], [-4.722, 4.541, 17.997], [-7.869, 1.822, 17.962], [-2.38, -1.351, 19.025], [-5.514, -4.106, 19.027], [-3.134, 2.73, 19.025], [-6.296, -0.004, 19.012], [-3.934, 0.478, 20.364], [-7.064, -2.288, 20.365], [-4.724, 4.539, 20.386], [-7.893, 1.8, 20.362], [-2.301, -1.37, 21.419], [-5.532, -4.025, 21.42], [-3.19, 2.672, 21.418], [-6.297, -0.001, 21.357]]}, "structure_relaxed_in_r2scan": {"lattice_angstrom": [[-1.573, 8.172, 0.0], [-6.291, -5.448, 0.0], [-1.556, 2.846, 36.75]], "species": ["Ga", "Ga", "Ga", "Ga", "Ni", "Ni", "Ni", "Ni", "Ga", "Ga", "Ga", "Ga", "Ga", "Ga", "Ga", "N", "N", "N", "N", "N", "N", "N", "Ga", "Ga", "Ga", "Ga", "Ga", "Ga", "Ga", "N", "N", "N", "N", "N", "N", "N", "Al", "Al", "Al", "Al", "Al", "Al", "Al", "N", "N", "N", "N", "N", "N", "N", "Ga", "Ga", "Ga", "Ga", "Ga", "Ga", "Ga", "N", "N", "N", "N", "N", "N", "N", "Al", "Al", "Al", "Al", "Al", "Al", "Al", "N", "N", "N", "N", "N", "N", "N", "Ga", "Ga", "Ga", "Ga", "Ga", "Ga", "Ga", "N", "N", "N", "N", "N", "N", "N", "Al", "Al", "Al", "Al", "Al", "Al", "Al", "N", "N", "N", "N", "N", "N", "N", "Ga", "Ga", "Ga", "Ga", "Ga", "Ga", "Ga", "N", "N", "N", "N", "N", "N", "N", "Al", "Al", "Al", "Al", "Al", "Al", "Al", "N", "N", "N", "N", "N", "N", "N", "Ga", "Ga", "Ga", "Ga", "Ga", "Ga", "Ga", "Ni", "Ga", "Ga", "Ga", "Ga", "Ni", "Ni", "Ni", "Ni", "Ga", "Ga", "Ga", "Ga", "Ga", "Ga", "Ga", "Ga", "Ni", "Ni", "Ni", "Ni", "Ga", "Ga", "Ga", "Ga", "Ni", "Ni", "Ni", "Ni", "Ga", "Ga", "Ga", "Ga", "Ga", "Ga", "Ga", "Ga", "Ni", "Ni", "Ni", "Ni"], "cartesian_positions_angstrom": [[-4.158, -0.435, -14.736], [-4.499, 3.628, -14.93], [-1.663, 6.146, -14.953], [-0.741, 1.871, -14.615], [-6.283, -1.405, -14.038], [-2.768, -2.184, -14.008], [-6.574, 3.428, -13.908], [-3.144, 1.724, -13.963], [-4.719, -2.712, -12.649], [-4.816, 2.592, -12.507], [-1.818, 3.135, -12.547], [-2.728, -0.12, -12.522], [-1.596, 7.93, -12.34], [-2.957, 5.565, -12.282], [-6.616, 0.074, -12.38], [-4.719, -2.709, -10.632], [-4.73, 2.715, -10.554], [-3.103, -0.003, -10.563], [-1.585, 2.775, -10.576], [-7.861, 2.736, -10.399], [-6.286, 0.029, -10.458], [-3.145, 5.472, -10.352], [-6.295, -3.585, -9.922], [-3.132, 1.823, -9.916], [-4.75, 4.544, -9.89], [-4.692, -0.905, -9.925], [-6.279, 1.835, -9.795], [-1.576, -0.879, -9.761], [-1.565, 4.542, -9.785], [-3.144, 1.825, -7.93], [-6.291, -3.607, -7.928], [-4.707, -0.902, -7.932], [-4.732, 4.54, -7.913], [-6.281, 1.823, -7.857], [-1.576, -0.889, -7.832], [-1.567, 4.543, -7.851], [-4.721, -2.713, -7.331], [-6.276, -0.0, -7.309], [-3.156, 5.452, -7.311], [-6.284, -5.422, -7.311], [-1.571, 2.722, -7.316], [-4.708, 2.734, -7.314], [-3.155, 0.016, -7.313], [-4.718, -2.717, -5.435], [-6.286, 0.002, -5.42], [-3.152, 0.009, -5.423], [-4.711, 2.73, -5.424], [0.005, 0.011, -5.42], [-1.573, 2.722, -5.425], [-3.149, 5.45, -5.42], [-6.288, -3.625, -4.757], [-1.573, 4.542, -4.762], [-4.717, -0.906, -4.755], [-6.287, 1.821, -4.761], [-1.573, -0.901, -4.765], [-3.145, 1.82, -4.754], [-4.721, 4.545, -4.758], [-6.291, -3.632, -2.798], [-1.573, 4.54, -2.798], [-4.718, -0.908, -2.798], [-6.291, 1.816, -2.798], [-1.573, -0.908, -2.798], [-3.145, 1.816, -2.798], [-4.718, 4.54, -2.798], [-4.718, -2.724, -2.226], [-6.291, 0.0, -2.226], [-3.145, 0.0, -2.226], [-4.718, 2.724, -2.226], [0.0, 0.0, -2.226], [-1.573, 2.724, -2.226], [-3.145, 5.448, -2.226], [-4.718, -2.724, -0.334], [-6.291, 0.0, -0.334], [-3.145, 0.0, -0.334], [-4.718, 2.724, -0.334], [0.0, 0.0, -0.334], [-1.573, 2.724, -0.334], [-3.145, 5.448, -0.334], [-6.291, -3.632, 0.334], [-1.573, 4.54, 0.334], [-4.718, -0.908, 0.334], [-6.291, 1.816, 0.334], [-1.573, -0.908, 0.334], [-3.145, 1.816, 0.334], [-4.718, 4.54, 0.334], [-6.291, -3.632, 2.3], [-1.573, 4.54, 2.3], [-4.718, -0.908, 2.3], [-6.291, 1.816, 2.3], [-1.573, -0.908, 2.3], [-3.145, 1.816, 2.3], [-4.718, 4.54, 2.3], [-4.718, -2.724, 2.872], [-6.291, 0.0, 2.872], [-3.145, 0.0, 2.872], [-4.718, 2.724, 2.872], [0.0, 0.0, 2.872], [-1.573, 2.724, 2.872], [-3.145, 5.448, 2.872], [-4.715, -2.726, 4.764], [-6.292, -0.001, 4.773], [-3.146, -0.005, 4.765], [-4.72, 2.727, 4.764], [0.002, 0.001, 4.765], [-1.577, 2.725, 4.765], [-3.148, 5.444, 4.764], [-6.291, -3.627, 5.421], [-1.58, 4.54, 5.431], [-4.717, -0.915, 5.43], [-6.288, 1.82, 5.43], [-1.568, -0.913, 5.421], [-3.152, 1.813, 5.42], [-4.719, 4.539, 5.438], [-3.158, 1.802, 7.377], [-4.719, 4.539, 7.403], [-6.297, -3.619, 7.377], [-1.585, 4.539, 7.401], [-4.716, -0.919, 7.4], [-6.286, 1.823, 7.4], [-1.559, -0.914, 7.379], [-3.125, -0.012, 7.945], [-6.294, -5.426, 7.947], [-6.293, -0.002, 7.934], [-3.16, 5.455, 7.993], [-1.594, 2.708, 7.946], [-4.722, -2.742, 7.99], [-4.705, 2.728, 7.989], [-3.078, -0.054, 9.831], [-6.285, -5.364, 9.832], [-6.294, -0.002, 9.834], [-1.655, 2.684, 9.83], [-3.16, 5.462, 9.903], [-4.73, -2.745, 9.896], [-4.699, 2.724, 9.895], [-1.474, -0.898, 10.617], [-4.662, -0.899, 10.45], [-1.594, 4.476, 10.455], [-6.333, 1.862, 10.454], [-6.355, -3.55, 10.622], [-3.192, 1.719, 10.615], [-4.723, 4.537, 10.749], [-6.298, -0.005, 12.046], [-5.552, 2.308, 12.888], [-1.599, 0.909, 12.762], [-4.67, -1.833, 12.891], [-2.372, 4.949, 12.894], [-3.941, 0.541, 13.105], [-6.999, -2.338, 13.1], [-4.716, 4.531, 13.218], [-7.969, 1.784, 13.096], [-2.36, -1.393, 14.135], [-3.174, 2.732, 14.134], [-5.515, -4.097, 14.147], [-6.26, -0.013, 14.334], [-3.857, 0.476, 15.536], [-7.096, -2.294, 15.552], [-4.737, 4.561, 15.606], [-7.892, 1.862, 15.534], [-2.366, -1.35, 16.613], [-5.513, -4.08, 16.63], [-3.131, 2.709, 16.614], [-6.321, 0.004, 16.64], [-4.739, -1.818, 17.264], [-1.559, 0.91, 17.287], [-5.497, 2.27, 17.267], [-2.392, 5.0, 17.264], [-3.919, 0.451, 17.928], [-7.104, -2.254, 17.974], [-4.748, 4.534, 17.996], [-7.849, 1.833, 17.932], [-2.37, -1.316, 18.991], [-5.538, -4.075, 19.034], [-3.105, 2.734, 18.993], [-6.316, -0.011, 18.958], [-3.999, 0.512, 20.324], [-7.101, -2.29, 20.438], [-4.704, 4.499, 20.377], [-7.848, 1.788, 20.333], [-2.187, -1.519, 21.342], [-5.6, -3.996, 21.468], [-3.261, 2.636, 21.379], [-6.272, 0.02, 21.273]]}}, {"contact_face": "(0001)", "contact_strains_percent": [3.5, 3.5], "area_angstrom2": 60.0, "formula": "Al28Ga70N63Ni21", "electron_barrier_eV": 1.71, "hole_barrier_eV": 2.48, "interface_energy_J_per_m2": 1.8, "rough_electron_barrier_at_the_opposite_face_eV": 1.43, "k_mesh": [4, 4, 1], "largest_force_eV_per_angstrom": 0.101, "relaxation_settled": true, "thickest_mixed_layer_angstrom": 0.0, "contact_atoms": 56, "contact_atoms_over_3.6_angstrom_from_the_semiconductors": 40, "structure_from_the_learned_potential": {"lattice_angstrom": [[-1.573, 8.172, 0.0], [-6.291, -5.448, 0.0], [0.022, 1.8, 36.8]], "species": ["Ga", "Ga", "Ga", "Ga", "Ni", "Ni", "Ni", "Ni", "Ga", "Ga", "Ga", "Ga", "Ga", "Ga", "Ga", "N", "N", "N", "N", "N", "N", "N", "Ga", "Ga", "Ga", "Ga", "Ga", "Ga", "Ga", "N", "N", "N", "N", "N", "N", "N", "Al", "Al", "Al", "Al", "Al", "Al", "Al", "N", "N", "N", "N", "N", "N", "N", "Ga", "Ga", "Ga", "Ga", "Ga", "Ga", "Ga", "N", "N", "N", "N", "N", "N", "N", "Al", "Al", "Al", "Al", "Al", "Al", "Al", "N", "N", "N", "N", "N", "N", "N", "Ga", "Ga", "Ga", "Ga", "Ga", "Ga", "Ga", "N", "N", "N", "N", "N", "N", "N", "Al", "Al", "Al", "Al", "Al", "Al", "Al", "N", "N", "N", "N", "N", "N", "N", "Ga", "Ga", "Ga", "Ga", "Ga", "Ga", "Ga", "N", "N", "N", "N", "N", "N", "N", "Al", "Al", "Al", "Al", "Al", "Al", "Al", "N", "N", "N", "N", "N", "N", "N", "Ga", "Ga", "Ga", "Ga", "Ga", "Ga", "Ga", "Ni", "Ga", "Ga", "Ga", "Ga", "Ni", "Ni", "Ni", "Ni", "Ga", "Ga", "Ga", "Ga", "Ga", "Ga", "Ga", "Ga", "Ni", "Ni", "Ni", "Ni", "Ga", "Ga", "Ga", "Ga", "Ni", "Ni", "Ni", "Ni", "Ga", "Ga", "Ga", "Ga", "Ga", "Ga", "Ga", "Ga", "Ni", "Ni", "Ni", "Ni"], "cartesian_positions_angstrom": [[-3.153, 5.449, -15.214], [-6.199, 2.763, -14.704], [-5.592, -1.298, -14.694], [-2.38, 1.258, -14.694], [-6.295, -3.632, -14.009], [-7.437, 0.597, -14.008], [-3.104, -1.286, -14.008], [-3.634, 3.414, -14.005], [-1.68, 2.784, -12.6], [-1.571, 8.052, -12.601], [-4.615, -2.674, -12.602], [-3.15, 5.447, -12.557], [-3.422, 0.13, -12.303], [-4.696, 2.418, -12.303], [-6.048, 0.173, -12.303], [-1.59, 2.739, -10.619], [-4.698, -2.72, -10.62], [-1.58, 8.15, -10.62], [-3.147, 5.447, -10.588], [-3.136, 0.008, -10.405], [-4.732, 2.727, -10.404], [-6.289, -0.014, -10.404], [-6.292, -3.633, -9.963], [-1.555, -0.92, -9.87], [-4.718, 4.561, -9.87], [-1.594, 4.53, -9.87], [-3.124, 1.835, -9.802], [-4.713, -0.939, -9.803], [-6.32, 1.826, -9.801], [-6.291, -3.633, -7.975], [-1.561, -0.914, -7.916], [-1.584, 4.532, -7.916], [-4.719, 4.552, -7.915], [-3.134, 1.821, -7.872], [-4.718, -0.922, -7.873], [-6.302, 1.822, -7.872], [-6.3, -0.005, -7.311], [-4.717, 2.733, -7.311], [-3.138, -0.007, -7.311], [-1.56, 2.723, -7.314], [-0.007, 0.01, -7.314], [-4.725, -2.736, -7.314], [-3.146, 5.447, -7.312], [-4.724, -2.731, -5.434], [-6.295, -0.0, -5.43], [-3.145, -0.002, -5.43], [-4.718, 2.727, -5.43], [-0.006, 0.008, -5.434], [-1.566, 2.724, -5.434], [-3.147, 5.448, -5.432], [-6.292, -3.631, -4.747], [-1.574, 4.54, -4.753], [-4.72, -0.91, -4.758], [-6.293, 1.819, -4.758], [-1.573, -0.907, -4.753], [-3.144, 1.817, -4.758], [-4.719, 4.541, -4.753], [-6.291, -3.632, -2.798], [-1.573, 4.54, -2.798], [-4.718, -0.908, -2.798], [-6.291, 1.816, -2.798], [-1.573, -0.908, -2.798], [-3.145, 1.816, -2.798], [-4.718, 4.54, -2.798], [-4.718, -2.724, -2.226], [-6.291, 0.0, -2.226], [-3.145, 0.0, -2.226], [-4.718, 2.724, -2.226], [0.0, 0.0, -2.226], [-1.573, 2.724, -2.226], [-3.145, 5.448, -2.226], [-4.718, -2.724, -0.334], [-6.291, 0.0, -0.334], [-3.145, 0.0, -0.334], [-4.718, 2.724, -0.334], [0.0, 0.0, -0.334], [-1.573, 2.724, -0.334], [-3.145, 5.448, -0.334], [-6.291, -3.632, 0.334], [-1.573, 4.54, 0.334], [-4.718, -0.908, 0.334], [-6.291, 1.816, 0.334], [-1.573, -0.908, 0.334], [-3.145, 1.816, 0.334], [-4.718, 4.54, 0.334], [-6.291, -3.632, 2.3], [-1.573, 4.54, 2.3], [-4.718, -0.908, 2.3], [-6.291, 1.816, 2.3], [-1.573, -0.908, 2.3], [-3.145, 1.816, 2.3], [-4.718, 4.54, 2.3], [-4.718, -2.724, 2.872], [-6.291, 0.0, 2.872], [-3.145, 0.0, 2.872], [-4.718, 2.724, 2.872], [0.0, 0.0, 2.872], [-1.573, 2.724, 2.872], [-3.145, 5.448, 2.872], [-4.716, -2.724, 4.772], [-6.292, 0.005, 4.773], [-3.146, 0.0, 4.773], [-4.718, 2.726, 4.771], [-0.001, -0.0, 4.772], [-1.576, 2.722, 4.773], [-3.146, 5.45, 4.774], [-6.29, -3.631, 5.418], [-1.572, 4.54, 5.419], [-4.72, -0.906, 5.419], [-6.29, 1.822, 5.426], [-1.573, -0.906, 5.426], [-3.151, 1.815, 5.425], [-4.716, 4.539, 5.425], [-6.283, -3.624, 7.392], [-4.706, 4.535, 7.404], [-1.57, -0.908, 7.409], [-6.291, 1.828, 7.405], [-3.153, 1.81, 7.405], [-4.728, -0.907, 7.394], [-1.568, 4.532, 7.395], [-6.298, 0.011, 7.94], [-3.13, 5.441, 7.949], [-3.158, -0.009, 7.948], [-1.575, 2.712, 7.937], [-4.704, -2.722, 7.94], [-6.29, -5.429, 7.953], [-4.717, 2.724, 7.978], [-3.185, -0.046, 9.862], [-3.087, 5.436, 9.865], [-6.322, 0.033, 9.847], [-1.582, 2.681, 9.844], [-4.674, -2.712, 9.847], [-6.309, -5.385, 9.869], [-4.72, 2.723, 9.898], [-1.531, 4.488, 10.522], [-4.786, -0.919, 10.529], [-3.132, 1.739, 10.551], [-1.573, -0.906, 10.484], [-6.367, 1.844, 10.568], [-6.265, -3.562, 10.543], [-4.658, 4.589, 10.562], [-4.708, 2.71, 12.114], [-5.463, 0.43, 12.86], [-2.369, 3.185, 12.865], [-4.725, -3.684, 12.87], [-1.559, -0.928, 12.948], [-6.284, -1.844, 12.97], [-3.128, 0.946, 13.279], [-7.014, 2.21, 13.284], [-3.979, 4.953, 13.278], [-1.562, 5.456, 14.156], [-3.889, -1.397, 14.16], [-0.799, 1.323, 14.157], [-4.708, 2.695, 14.414], [-7.107, 2.255, 15.644], [-3.887, 5.002, 15.641], [-6.274, -1.835, 15.52], [-3.109, 0.846, 15.642], [-4.7, 2.705, 16.731], [-1.543, 5.417, 16.641], [-3.929, -1.388, 16.641], [-0.768, 1.358, 16.642], [-5.49, 0.428, 17.316], [-2.335, 3.159, 17.317], [-4.706, -3.646, 17.315], [-1.556, -0.929, 17.342], [-7.062, 2.256, 18.016], [-3.909, 4.973, 18.015], [-6.274, -1.835, 17.951], [-3.133, 0.884, 18.014], [-4.702, 2.706, 19.069], [-1.534, 5.428, 19.035], [-3.926, -1.402, 19.034], [-0.781, 1.362, 19.036], [-6.992, 2.285, 20.412], [-3.915, 4.898, 20.412], [-6.275, -1.835, 20.386], [-3.196, 0.933, 20.411], [-4.7, 2.708, 21.449], [-1.513, 5.416, 21.413], [-3.951, -1.408, 21.411], [-0.777, 1.392, 21.416]]}, "structure_relaxed_in_r2scan": {"lattice_angstrom": [[-1.573, 8.172, 0.0], [-6.291, -5.448, 0.0], [0.028, 1.788, 36.762]], "species": ["Ga", "Ga", "Ga", "Ga", "Ni", "Ni", "Ni", "Ni", "Ga", "Ga", "Ga", "Ga", "Ga", "Ga", "Ga", "N", "N", "N", "N", "N", "N", "N", "Ga", "Ga", "Ga", "Ga", "Ga", "Ga", "Ga", "N", "N", "N", "N", "N", "N", "N", "Al", "Al", "Al", "Al", "Al", "Al", "Al", "N", "N", "N", "N", "N", "N", "N", "Ga", "Ga", "Ga", "Ga", "Ga", "Ga", "Ga", "N", "N", "N", "N", "N", "N", "N", "Al", "Al", "Al", "Al", "Al", "Al", "Al", "N", "N", "N", "N", "N", "N", "N", "Ga", "Ga", "Ga", "Ga", "Ga", "Ga", "Ga", "N", "N", "N", "N", "N", "N", "N", "Al", "Al", "Al", "Al", "Al", "Al", "Al", "N", "N", "N", "N", "N", "N", "N", "Ga", "Ga", "Ga", "Ga", "Ga", "Ga", "Ga", "N", "N", "N", "N", "N", "N", "N", "Al", "Al", "Al", "Al", "Al", "Al", "Al", "N", "N", "N", "N", "N", "N", "N", "Ga", "Ga", "Ga", "Ga", "Ga", "Ga", "Ga", "Ni", "Ga", "Ga", "Ga", "Ga", "Ni", "Ni", "Ni", "Ni", "Ga", "Ga", "Ga", "Ga", "Ga", "Ga", "Ga", "Ga", "Ni", "Ni", "Ni", "Ni", "Ga", "Ga", "Ga", "Ga", "Ni", "Ni", "Ni", "Ni", "Ga", "Ga", "Ga", "Ga", "Ga", "Ga", "Ga", "Ga", "Ni", "Ni", "Ni", "Ni"], "cartesian_positions_angstrom": [[-3.172, 5.457, -15.202], [-6.196, 2.778, -14.634], [-5.624, -1.276, -14.601], [-2.375, 1.248, -14.645], [-6.309, -3.627, -13.968], [-7.462, 0.594, -13.949], [-3.115, -1.28, -13.954], [-3.646, 3.421, -13.962], [-1.676, 2.853, -12.614], [-1.647, 8.051, -12.606], [-4.547, -2.75, -12.622], [-3.169, 5.439, -12.544], [-3.432, 0.175, -12.289], [-4.712, 2.402, -12.285], [-6.02, 0.194, -12.291], [-1.589, 2.746, -10.606], [-4.691, -2.726, -10.609], [-1.585, 8.148, -10.602], [-3.147, 5.449, -10.557], [-3.135, 0.014, -10.385], [-4.732, 2.728, -10.377], [-6.283, -0.017, -10.389], [-6.291, -3.63, -9.981], [-1.557, -0.92, -9.866], [-4.716, 4.562, -9.862], [-1.592, 4.532, -9.869], [-3.122, 1.843, -9.799], [-4.707, -0.944, -9.807], [-6.323, 1.824, -9.802], [-6.291, -3.632, -7.964], [-1.561, -0.914, -7.898], [-1.584, 4.533, -7.9], [-4.719, 4.554, -7.896], [-3.133, 1.823, -7.86], [-4.718, -0.922, -7.865], [-6.303, 1.822, -7.862], [-6.3, -0.005, -7.315], [-4.717, 2.734, -7.314], [-3.137, -0.007, -7.314], [-1.558, 2.724, -7.316], [-0.008, 0.013, -7.316], [-4.726, -2.736, -7.316], [-3.145, 5.448, -7.309], [-4.723, -2.731, -5.426], [-6.293, -0.0, -5.424], [-3.144, -0.003, -5.424], [-4.717, 2.726, -5.424], [-0.004, 0.007, -5.426], [-1.564, 2.724, -5.426], [-3.145, 5.448, -5.421], [-6.291, -3.632, -4.75], [-1.572, 4.539, -4.756], [-4.72, -0.91, -4.762], [-6.292, 1.818, -4.762], [-1.572, -0.907, -4.756], [-3.143, 1.816, -4.762], [-4.719, 4.54, -4.757], [-6.291, -3.632, -2.798], [-1.573, 4.54, -2.798], [-4.718, -0.908, -2.798], [-6.291, 1.816, -2.798], [-1.573, -0.908, -2.798], [-3.145, 1.816, -2.798], [-4.718, 4.54, -2.798], [-4.718, -2.724, -2.226], [-6.291, 0.0, -2.226], [-3.145, 0.0, -2.226], [-4.718, 2.724, -2.226], [0.0, 0.0, -2.226], [-1.573, 2.724, -2.226], [-3.145, 5.448, -2.226], [-4.718, -2.724, -0.334], [-6.291, 0.0, -0.334], [-3.145, 0.0, -0.334], [-4.718, 2.724, -0.334], [0.0, 0.0, -0.334], [-1.573, 2.724, -0.334], [-3.145, 5.448, -0.334], [-6.291, -3.632, 0.334], [-1.573, 4.54, 0.334], [-4.718, -0.908, 0.334], [-6.291, 1.816, 0.334], [-1.573, -0.908, 0.334], [-3.145, 1.816, 0.334], [-4.718, 4.54, 0.334], [-6.291, -3.632, 2.3], [-1.573, 4.54, 2.3], [-4.718, -0.908, 2.3], [-6.291, 1.816, 2.3], [-1.573, -0.908, 2.3], [-3.145, 1.816, 2.3], [-4.718, 4.54, 2.3], [-4.718, -2.724, 2.872], [-6.291, 0.0, 2.872], [-3.145, 0.0, 2.872], [-4.718, 2.724, 2.872], [0.0, 0.0, 2.872], [-1.573, 2.724, 2.872], [-3.145, 5.448, 2.872], [-4.71, -2.725, 4.765], [-6.289, 0.006, 4.765], [-3.14, -0.0, 4.767], [-4.715, 2.725, 4.764], [0.001, -0.001, 4.766], [-1.574, 2.721, 4.765], [-3.143, 5.451, 4.766], [-6.286, -3.631, 5.42], [-1.57, 4.538, 5.419], [-4.717, -0.906, 5.419], [-6.287, 1.824, 5.432], [-1.57, -0.908, 5.436], [-3.149, 1.814, 5.432], [-4.709, 4.536, 5.432], [-6.278, -3.622, 7.377], [-4.697, 4.536, 7.398], [-1.566, -0.907, 7.408], [-6.288, 1.834, 7.398], [-3.152, 1.808, 7.399], [-4.722, -0.905, 7.377], [-1.564, 4.531, 7.376], [-6.295, 0.011, 7.942], [-3.118, 5.438, 7.971], [-3.158, -0.011, 7.968], [-1.57, 2.712, 7.945], [-4.698, -2.719, 7.945], [-6.286, -5.423, 7.971], [-4.713, 2.727, 8.001], [-3.189, -0.054, 9.87], [-3.059, 5.431, 9.873], [-6.324, 0.036, 9.825], [-1.574, 2.672, 9.83], [-4.658, -2.703, 9.829], [-6.305, -5.371, 9.874], [-4.71, 2.729, 9.91], [-1.5, 4.468, 10.581], [-4.802, -0.921, 10.568], [-3.11, 1.734, 10.572], [-1.564, -0.906, 10.506], [-6.373, 1.833, 10.577], [-6.25, -3.539, 10.577], [-4.648, 4.616, 10.587], [-4.721, 2.721, 12.073], [-5.432, 0.431, 12.835], [-2.394, 3.236, 12.85], [-4.776, -3.686, 12.845], [-1.557, -0.925, 12.975], [-6.307, -1.815, 12.818], [-3.108, 0.983, 13.264], [-7.004, 2.181, 13.281], [-4.04, 4.981, 13.269], [-1.542, 5.438, 14.135], [-3.929, -1.38, 14.14], [-0.805, 1.366, 14.132], [-4.722, 2.723, 14.387], [-7.13, 2.235, 15.634], [-3.897, 5.001, 15.627], [-6.292, -1.853, 15.502], [-3.124, 0.833, 15.63], [-4.696, 2.705, 16.712], [-1.562, 5.4, 16.626], [-3.96, -1.375, 16.625], [-0.758, 1.366, 16.614], [-5.515, 0.422, 17.314], [-2.334, 3.152, 17.306], [-4.713, -3.647, 17.308], [-1.57, -0.925, 17.307], [-7.078, 2.242, 18.003], [-3.93, 4.964, 17.999], [-6.285, -1.859, 17.968], [-3.15, 0.88, 18.002], [-4.724, 2.686, 19.046], [-1.545, 5.408, 19.011], [-3.948, -1.412, 19.011], [-0.791, 1.343, 19.012], [-7.002, 2.259, 20.408], [-3.918, 4.906, 20.401], [-6.284, -1.843, 20.389], [-3.199, 0.924, 20.405], [-4.693, 2.712, 21.411], [-1.529, 5.401, 21.383], [-3.981, -1.379, 21.388], [-0.749, 1.367, 21.398]]}}], "notes_on_the_results": {"notes": ["the search could add or remove atoms at the chemical potentials given, as if from a reservoir, and the interface energy includes what that gained; had the two crystals been their only source, with pure elements left over or the alloy's proportions shifted, the same cells would give 1.79 J/m², or less if those elements reacted in turn"]}, "run_times": ["structure search with the learned potential PET-MAD, 6 runs (182 to 219 atoms): 878 to 1,468 s each on 16 vCPUs (AMD EPYC).", "r²SCAN relaxation in our DFT code, 4 runs (182 to 215 atoms): 296 to 495 s each on 16 vCPUs (AMD EPYC, Intel Xeon).", "r²SCAN single point in our DFT code (213 atoms): 1,972 s on 16 vCPUs (AMD EPYC).", "r²SCAN single point in our DFT code, 3 runs (182 to 215 atoms): 180 to 339 s each on 16 vCPUs (AMD EPYC)."]}